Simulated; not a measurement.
{"material": "amorphous Si₀.₇Al₀.₃O₁.₈₅ on GaAs", "family": "amorphous insulators on silicon, germanium and other cubic channels", "design": {"channel": "GaAs", "host": "Si", "guest": "Al", "share": 0.3, "nitrogen": 0}, "what": "one cell of amorphous Si₀.₇Al₀.₃O₁.₈₅", "formula": "Al12O74Si28", "method": "Quenched from the melt with the learned potential PET-MAD, which also gave the vibrations, and relaxed with its cell in r²SCAN (our DFT code). The gap with vibrations is from one snapshot, so its difference from the gap at rest is noisy. A gap is at Γ. It passes over one filled level for every 20 anions, and up to as many empty ones that are spread over fewer than ten atoms. The optical permittivity is from r²SCAN in VASP.", "check_against_measurements": {"summary": "This method failed its check, against internal photoemission from one group on 12 channels and photoemission from seven groups on silicon. Between channels, a change in the insulator's conduction edge over the channel's valence edge was 0.68 eV off (root mean square), where 0.5 was allowed and predicting no change gives 0.70. A change of insulator was 0.69 eV off for electrons, against 0.64, and 0.87 for holes, against 0.92. Without silica, both were about twice as far off as predicting no change. Against internal photoemission, the conduction edges of insulators other than silica lay 0.5 eV too low on silicon, on average, and 0.5 eV too high on germanium. Barriers for holes were 0.7 eV too high on average, and Al₂O₃'s and HfO₂'s on silicon 0.9 to 2.3 eV too high. Nine of the alloy channels weren't compared, SiGe among them. The channel's gap, which the barrier for electrons subtracts, is unchecked, as are the density, the permittivity and the bonds.", "properties": {}}, "caveats": ["By our own rule, a cell is partly crystallised if its cations' strongest Bragg peak is over half a perfect crystal's. Glassy ones have 0.15 to 0.4 of it, and some lie between.", "The hybrid's gaps of these glasses can miss those of real films by about 2 eV either way. Silica's is 9.9 eV against a measured 8.9 (Afanas'ev and Stesmans, 2000)."], "quench_ps": 13.8, "partly_crystallised": false, "density_g_cm3": 2.446, "optical_permittivity_zz": 2.284, "gap_ev": {"r2scan": 5.439, "hse06": 6.563, "dielectric_dependent_pbe0": 9.28, "dielectric_dependent_pbe0_with_vibrations": 9.005}, "cations": {"Al": {"anions_around": 4.167, "median_bond_angstrom": 1.772}, "Si": {"anions_around": 4.0, "median_bond_angstrom": 1.62}}, "largest_force_left_ev_angstrom": 0.046, "structure_from_learned_potential": {"lattice_angstrom": [[11.599, 0.0, 0.0], [0.0, 11.599, 0.0], [0.0, 0.0, 11.599]], "sites_fractional": [["O", 0.3904, 0.647, 0.4449], ["O", 0.9751, 0.4474, 0.1312], ["O", 0.4422, 0.0935, 0.039], ["Si", 0.2504, 0.2039, 0.5447], ["O", 0.6882, 0.4482, 0.8939], ["Si", 0.4056, 0.1078, 0.899], ["Si", 0.3934, 0.366, 0.8724], ["O", 0.0969, 0.6308, 0.0223], ["Si", 0.9155, 0.0346, 0.7249], ["O", 0.2918, 0.0199, 0.8867], ["O", 0.6753, 0.3916, 0.6623], ["O", 0.841, 0.6031, 0.9802], ["O", 0.956, 0.1609, 0.6792], ["O", 0.7626, 0.4898, 0.4694], ["O", 0.2385, 0.0835, 0.4796], ["Si", 0.7905, 0.4598, 0.3362], ["Al", 0.4947, 0.3241, 0.6174], ["Si", 0.3541, 0.7194, 0.7242], ["O", 0.1595, 0.5332, 0.5233], ["Si", 0.8369, 0.0906, 0.1329], ["O", 0.7959, 0.576, 0.257], ["Al", 0.1796, 0.9635, 0.4168], ["Al", 0.7288, 0.8955, 0.6157], ["Si", 0.6756, 0.6317, 0.2108], ["O", 0.4352, 0.0113, 0.2399], ["O", 0.0625, 0.2534, 0.2137], ["O", 0.2749, 0.7353, 0.076], ["O", 0.5356, 0.4483, 0.5067], ["Si", 0.7388, 0.8834, 0.2179], ["O", 0.349, 0.2316, 0.8796], ["O", 0.7555, 0.9794, 0.1123], ["O", 0.1731, 0.3052, 0.4809], ["Al", 0.1878, 0.4957, 0.984], ["O", 0.1037, 0.0809, 0.0269], ["O", 0.2559, 0.8373, 0.4217], ["O", 0.9519, 0.0388, 0.1936], ["Si", 0.1225, 0.6243, 0.6236], ["O", 0.1269, 0.8601, 0.9623], ["Al", 0.087, 0.1113, 0.1902], ["O", 0.0699, 0.3638, 0.6992], ["O", 0.5037, 0.0815, 0.4297], ["Al", 0.4953, 0.4995, 0.0691], ["O", 0.8685, 0.4173, 0.7761], ["O", 0.2366, 0.6475, 0.6995], ["O", 0.6862, 0.3849, 0.2811], ["Si", 0.1847, 0.4337, 0.4305], ["Si", 0.6192, 0.1184, 0.4985], ["Al", 0.9998, 0.9029, 0.2709], ["Al", 0.4125, 0.9519, 0.1022], ["O", 0.4735, 0.6466, 0.7293], ["O", 0.4369, 0.6121, 0.9946], ["O", 0.0594, 0.2209, 0.8653], ["Si", 0.6065, 0.689, 0.7307], ["O", 0.2373, 0.4506, 0.1194], ["Si", 0.9961, 0.1243, 0.9406], ["Si", 0.0122, 0.3786, 0.2438], ["O", 0.6398, 0.9439, 0.2955], ["O", 0.6584, 0.6668, 0.8605], ["O", 0.4452, 0.4674, 0.2112], ["O", 0.6303, 0.8199, 0.6959], ["O", 0.4631, 0.3761, 0.7527], ["O", 0.5899, 0.1857, 0.6206], ["O", 0.7847, 0.1893, 0.2126], ["O", 0.564, 0.2129, 0.2197], ["Si", 0.0011, 0.4563, 0.7757], ["Al", 0.4351, 0.1628, 0.1799], ["O", 0.3425, 0.7702, 0.8552], ["O", 0.6419, 0.5625, 0.0809], ["O", 0.7727, 0.0169, 0.7219], ["O", 0.8877, 0.1575, 0.0194], ["O", 0.2657, 0.9645, 0.1028], ["Si", 0.3848, 0.7377, 0.9864], ["O", 0.8553, 0.8594, 0.2844], ["Al", 0.9678, 0.5446, 0.0231], ["O", 0.6892, 0.7623, 0.1674], ["Si", 0.679, 0.2459, 0.2825], ["O", 0.3267, 0.2601, 0.2093], ["O", 0.7239, 0.2361, 0.8155], ["Si", 0.2005, 0.9767, 0.9839], ["O", 0.0287, 0.9057, 0.4328], ["O", 0.0236, 0.5761, 0.711], ["O", 0.0639, 0.8005, 0.1756], ["O", 0.1346, 0.0044, 0.2798], ["O", 0.9576, 0.0203, 0.8579], ["Si", 0.738, 0.37, 0.7891], ["O", 0.2814, 0.4496, 0.8797], ["O", 0.1889, 0.18, 0.6712], ["Si", 0.3199, 0.3987, 0.2173], ["O", 0.473, 0.3794, 0.987], ["Si", 0.6615, 0.4917, 0.5632], ["O", 0.313, 0.4426, 0.3604], ["O", 0.6682, 0.6109, 0.6313], ["O", 0.0629, 0.7383, 0.5718], ["O", 0.5789, 0.6095, 0.3051], ["O", 0.9872, 0.9408, 0.6529], ["Si", 0.975, 0.8445, 0.5499], ["Si", 0.5151, 0.9673, 0.3503], ["Si", 0.3702, 0.7813, 0.474], ["Al", 0.6471, 0.1232, 0.7556], ["O", 0.5199, 0.0806, 0.8253], ["Al", 0.4614, 0.5358, 0.3725], ["O", 0.4769, 0.853, 0.4151], ["O", 0.3765, 0.2578, 0.5569], ["O", 0.105, 0.451, 0.3191], ["O", 0.9022, 0.3787, 0.3317], ["O", 0.0446, 0.464, 0.911], ["O", 0.6836, 0.0012, 0.5233], ["Si", 0.7109, 0.5742, 0.9491], ["Si", 0.072, 0.2282, 0.7244], ["O", 0.4703, 0.8375, 0.0331], ["O", 0.3688, 0.8055, 0.6147], ["Si", 0.1377, 0.7616, 0.0673], ["O", 0.688, 0.2087, 0.4176], ["O", 0.8403, 0.8162, 0.5546]]}, "structure_after_r2scan": {"lattice_angstrom": [[11.787, 0.134, 0.184], [0.134, 11.61, 0.029], [0.184, 0.029, 11.383]], "sites_fractional": [["O", 0.3893, 0.6461, 0.4467], ["O", 0.9855, 0.4581, 0.1343], ["O", 0.439, 0.0915, 0.0412], ["Si", 0.2524, 0.1979, 0.541], ["O", 0.6878, 0.4496, 0.8943], ["Si", 0.4064, 0.1079, 0.8993], ["Si", 0.3926, 0.3665, 0.8732], ["O", 0.0944, 0.6338, 0.0162], ["Si", 0.9158, 0.0352, 0.7273], ["O", 0.2962, 0.0216, 0.8862], ["O", 0.685, 0.394, 0.6622], ["O", 0.8397, 0.6016, 0.9749], ["O", 0.9566, 0.1605, 0.6787], ["O", 0.7553, 0.4877, 0.4613], ["O", 0.2433, 0.0792, 0.4723], ["Si", 0.7855, 0.4567, 0.3268], ["Al", 0.4876, 0.3201, 0.6132], ["Si", 0.3514, 0.7221, 0.7268], ["O", 0.1649, 0.5302, 0.5319], ["Si", 0.8379, 0.0898, 0.1334], ["O", 0.7924, 0.5738, 0.2475], ["Al", 0.18, 0.9618, 0.4126], ["Al", 0.7344, 0.8982, 0.6179], ["Si", 0.6739, 0.6338, 0.2067], ["O", 0.4347, 0.0131, 0.2448], ["O", 0.0658, 0.2572, 0.2119], ["O", 0.2707, 0.7277, 0.079], ["O", 0.5345, 0.4433, 0.5079], ["Si", 0.7422, 0.8833, 0.2168], ["O", 0.3502, 0.2325, 0.8806], ["O", 0.764, 0.9777, 0.1081], ["O", 0.1757, 0.301, 0.4799], ["Al", 0.1836, 0.4949, 0.9871], ["O", 0.1046, 0.0783, 0.0275], ["O", 0.2585, 0.8365, 0.4151], ["O", 0.9498, 0.0425, 0.1993], ["Si", 0.1266, 0.6239, 0.6314], ["O", 0.1328, 0.8612, 0.9605], ["Al", 0.0823, 0.1137, 0.1912], ["O", 0.0693, 0.3611, 0.6945], ["O", 0.5077, 0.075, 0.4391], ["Al", 0.498, 0.4996, 0.0656], ["O", 0.872, 0.4139, 0.7812], ["O", 0.2375, 0.6486, 0.7068], ["O", 0.6834, 0.386, 0.2703], ["Si", 0.183, 0.432, 0.4346], ["Si", 0.6207, 0.1183, 0.5002], ["Al", 0.9974, 0.9043, 0.2734], ["Al", 0.4107, 0.9507, 0.1069], ["O", 0.4728, 0.6535, 0.7294], ["O", 0.4387, 0.6109, 0.9899], ["O", 0.0606, 0.2188, 0.8639], ["Si", 0.6038, 0.693, 0.7251], ["O", 0.2365, 0.4555, 0.1238], ["Si", 0.9994, 0.1226, 0.9414], ["Si", 0.0136, 0.3818, 0.2464], ["O", 0.6395, 0.945, 0.293], ["O", 0.66, 0.6683, 0.8534], ["O", 0.4443, 0.47, 0.2115], ["O", 0.629, 0.8237, 0.6903], ["O", 0.4625, 0.3772, 0.75], ["O", 0.589, 0.1879, 0.6236], ["O", 0.777, 0.1859, 0.2117], ["O", 0.5592, 0.2148, 0.2186], ["Si", 0.002, 0.4529, 0.7773], ["Al", 0.4344, 0.1637, 0.1817], ["O", 0.3404, 0.7749, 0.8592], ["O", 0.6395, 0.5675, 0.0772], ["O", 0.7758, 0.0177, 0.7262], ["O", 0.892, 0.1614, 0.022], ["O", 0.2665, 0.9599, 0.1046], ["Si", 0.3826, 0.7354, 0.9899], ["O", 0.8546, 0.861, 0.2864], ["Al", 0.9668, 0.5498, 0.021], ["O", 0.6939, 0.7643, 0.1652], ["Si", 0.6715, 0.248, 0.2786], ["O", 0.3281, 0.2638, 0.2108], ["O", 0.7256, 0.2363, 0.8174], ["Si", 0.2047, 0.9753, 0.9845], ["O", 0.031, 0.9025, 0.433], ["O", 0.0252, 0.5756, 0.7173], ["O", 0.0622, 0.8014, 0.1764], ["O", 0.1307, 0.0055, 0.2783], ["O", 0.9587, 0.0197, 0.8609], ["Si", 0.7424, 0.3698, 0.7891], ["O", 0.2808, 0.4501, 0.8815], ["O", 0.1875, 0.1721, 0.6688], ["Si", 0.3209, 0.4021, 0.2176], ["O", 0.4711, 0.3783, 0.9873], ["Si", 0.6573, 0.4888, 0.5614], ["O", 0.3077, 0.4448, 0.3609], ["O", 0.6601, 0.6124, 0.6216], ["O", 0.069, 0.7382, 0.5769], ["O", 0.5768, 0.6113, 0.303], ["O", 0.9897, 0.9403, 0.6553], ["Si", 0.9791, 0.8423, 0.554], ["Si", 0.5156, 0.9656, 0.3524], ["Si", 0.3689, 0.7811, 0.4723], ["Al", 0.6493, 0.1265, 0.7588], ["O", 0.5234, 0.0804, 0.8273], ["Al", 0.4608, 0.5369, 0.3696], ["O", 0.4774, 0.8495, 0.4142], ["O", 0.3751, 0.2513, 0.5553], ["O", 0.0955, 0.4513, 0.3315], ["O", 0.896, 0.3742, 0.3244], ["O", 0.0457, 0.4604, 0.9129], ["O", 0.6963, 0.007, 0.5232], ["Si", 0.7119, 0.5765, 0.944], ["Si", 0.0709, 0.2254, 0.7205], ["O", 0.4655, 0.8312, 0.0409], ["O", 0.3613, 0.8084, 0.6146], ["Si", 0.1372, 0.7605, 0.0658], ["O", 0.6778, 0.2148, 0.4167], ["O", 0.847, 0.8149, 0.561]]}, "run_times": ["r²SCAN and HSE06 on the channel's crystal in our DFT code (8 atoms): 46 s on 16 vCPUs (Intel Xeon).", "melt, quench and vibrations of the glass with PET-MAD, 6 runs (114 atoms): 998 to 3,211 s each on 4 vCPUs (AMD EPYC, Intel Xeon).", "r²SCAN relaxation of the glass in our DFT code, 6 runs (114 atoms): 89 to 119 s each on 16 vCPUs (AMD EPYC).", "levels of the glass in our DFT code, once with HSE06 and twice with dielectric-dependent PBE0, 6 runs (114 atoms): 182 to 553 s each on 16 vCPUs (AMD EPYC).", "melt and quench of the insulator on the channel with PET-MAD, 10 runs (251 atoms): 594 to 1,567 s each on 16 vCPUs (AMD EPYC, Intel Xeon).", "r²SCAN relaxation of the stack in our DFT code, 10 runs (251 atoms): 137 to 491 s each on 16 vCPUs (AMD EPYC, Intel Xeon)."]}